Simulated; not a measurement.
{"formula": "CsMnPuI6", "space_group": "P312", "property": "refractive index and optical absorption", "method": {"name": "r²SCAN+U+rVV10 by independent particles, moved to HSE06's gap, without excitons, local fields, phonons or spin–orbit coupling", "program": "dft", "known_error": "We have no test on magnets, and in our tests on 54 other crystals with direct gaps over 1.2 eV, it missed the refractive index measured below the gap by 3% on average."}, "notes": ["Spin–orbit coupling, which is left out, splits a partly filled f shell, and may change the gap and this spectrum markedly.", "The onsets share the error of HSE06's gap. We have no test on such magnets, and in our tests on four magnetic dioxides of actinides HSE06 missed the measured gap by 0.3 eV on average.", "The remaining notes are on the crystal's structure and ground state.", "A partly filled 5f shell has several states in r²SCAN, and a calculation can end in one that is up to 0.1 eV per atom above the lowest, with another gap and another ranking of the magnetic orders.", "r²SCAN puts the filled 5f levels of plutonium too high and the empty ones too low, so the real gap may be much wider than r²SCAN's, as it was by 1.5 to 2 eV in our tests of three dioxides.", "With spin–orbit coupling a gap in r²SCAN+U+rVV10 is usually too narrow, so it needn't be nearer the real one than the gap without.", "r²SCAN+U+rVV10 can choose the wrong magnetic order, or give one to a crystal that really has none."], "caution": "Some of these results are doubtful; see the notes after them.", "values": {"refractive_index_at_long_wavelengths": 1.82, "electronic_permittivity": 3.32, "refractive_index_at_589_nm": 1.87, "refractive_index_at_589_nm_by_polarisation": {"across c": 1.88, "along c": 1.84}, "birefringence_at_long_wavelengths": 0.036, "birefringence_at_589_nm": 0.044, "abbe_number": 26, "onset_of_direct_absorption_at_1_per_μm_eV": 3.67, "onset_above_band_gap_eV": 0.78, "onset_of_direct_absorption_at_10_per_μm_eV": 5.02, "direct_absorption_at_589_nm_per_μm": 0, "efficiency_of_an_ideal_solar_cell_0.5_μm_thick_by_direct_absorption_percent": 0.8}, "structure": {"cell": {"a": 7.714, "c": 8.502}, "sites": [["Cs", "1a", 0, 0, 0], ["Mn", "1d", "1/3", "2/3", 0.5], ["Pu", "1f", "2/3", "1/3", 0.5], ["I", "6l", 0.017, 0.3711, 0.297]], "relaxed_in": "r²SCAN+U+rVV10 (U = 1.7 eV on Mn)", "starting_structure": "a calculated one from the Alexandria database"}, "ground_state": {"method": "r²SCAN+U+rVV10", "program": "dft", "energy_above_hull_meV_per_atom": 57, "magnetic_order": "antiferromagnetic"}, "notes_on_the_results": {"notes": ["Every transition is moved up by 1.84 eV, which makes the least direct gap 2.90 eV, as in HSE06. That is also its band gap, to within 0.02 eV.", "The transition across r²SCAN+U+rVV10's least direct gap is forbidden or nearly so: its Kane energy 2|p|²/m is under 0.01 eV. No transition at that point up to 3.0 eV higher has a mean Kane energy of 1 eV.", "Direct absorption that is under 1 per μm, but can still matter in a thick piece, begins at the least direct gap of 2.90 eV.", "Some polarisation reaches 1 per μm at 3.45 eV, and at 3.70 eV all of them do, a spread of 0.25 eV. By axis, it is first reached at 3.67 eV across c and 3.66 eV along c. In between, the strongest absorption falls back to 0.00 per μm, at 3.58 eV.", "Up to 10 eV, the mean ε₂, smoothed by 0.1 eV, has peaks of 0.40 at 4.2 eV, 1.4 at 5.4 eV and 5.4 at 8.4 eV.", "Sunlight (AM1.5G) offers 2.5 mA/cm² above the band gap of 2.89 eV, of which a film 500 nm thick on a mirror, with no reflection at its front, absorbs 0.3. With only the radiative loss of a perfect absorber with that gap, a film's efficiency would be 0.8%. That is as uncertain as the absorption near the edge.", "The shift exceeds the gap that it corrects, so the strength of the absorption near the edge is uncertain. Where that absorption is strong, the index is uncertain too, even at long wavelengths. In a magnet one shift for all transitions is crude, and those within an ion's own shell, which colour many such crystals, are missing. Its magnetic order, with its orbitals, has less symmetry than the given structure, and so adds to any difference between polarisations. Domains, or warmth, would average that part out. With Pu, spin–orbit coupling could lower the edge by anything from almost nothing to about 1.2 eV, and no value from this spectrum is corrected for that. If p, d or f levels of Pu and I form a band edge, spin–orbit coupling mixes them, which can brighten a weak or forbidden transition, though not one that parity forbids, and can shrink the spread between polarisations. r²SCAN+U+rVV10 misplaces the f levels of Pu, so the transitions from or to them are unreliable.", "The order of its spins splits polarisations that the given structure makes alike, so the spread of the onsets is unsure, and the birefringence may owe something to that order.", "The remaining notes are on the crystal's structure and ground state.", "The ground state's moments on plutonium are the spins alone, without the orbital moments that spin–orbit coupling brings. The real moments on plutonium, and their order, may be quite different, or they may vanish.", "In its magnetic order, a distortion shifts atoms by up to 0.02 Å, which is averaged out in the structure that is given.", "The ground state's band edges weren't searched for again with spin–orbit coupling, so its gap with that may be too wide."]}, "run_times": {"this_property": ["HSE06 single point with band energies, 2 runs (18 atoms, 8 k-points, bands at 6 k-points, spin-polarised): 24 to 29 min each on 32 vCPUs (Intel Xeon).", "PBEsol+U single point, 2 runs (18 atoms, 4 k-points, spin-polarised): 50 s to 2.9 min each on 4 vCPUs (Intel Xeon).", "PBEsol+U search for the lowest filling of the orbitals (18 atoms, 4 k-points, spin-polarised, light settings): 6.7 min on 4 vCPUs (Intel Xeon).", "r²SCAN+U+rVV10 single point with independent-particle optics, 2 runs (18 atoms, 48 k-points, spin-polarised): 4.8 min (1 k-point for the optics, 69 empty bands) and 72 min (176 empty bands, k·p interpolation between the k-points) on 16 vCPUs (Intel Xeon).", "Together these used 49 vCPU-hours."]}}